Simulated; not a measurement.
{"formula": "AuPbSb", "space_group": "P6_3mc", "property": "Mössbauer parameters", "of": {"nucleus": "197Au"}, "method": {"name": "r²SCAN+rVV10", "program": "dft", "known_error": "Those of linear gold(I) were 11 to 38% too small, and those of square-planar gold(III) up to 1.9 mm/s off, most of all where the measured one is near zero."}, "notes": ["Spin–orbit coupling is left out, which can move the gradients at and beside Au, Pb and Sb. In our tests it moved some heavy elements' by next to nothing, and Bi's in Bi₂Se₃ by over half.", "The line was fitted to shifts from −1.47 to +2.45 mm/s, so one outside that range may be further off."], "values": {"sites": {"Au": {"isomer_shift_mm_per_s": null, "quadrupole_splitting_mm_per_s": 3.06, "Vzz_1e21_V_per_m2": 28.8, "asymmetry": 0, "Vzz_axis": "along c"}}}, "structure": {"cell": {"a": 4.584, "c": 8.87}, "sites": [["Au", "2b", "1/3", "2/3", 0], ["Pb", "2a", 0, 0, 0.1712], ["Sb", "2b", "1/3", "2/3", 0.4225]], "relaxed_in": "r²SCAN+rVV10", "starting_structure": "a calculated one, made by putting other elements into a structure from the Materials Project or the Crystallography Open Database and relaxing it with the learned potential PET-OMat"}, "ground_state": {"method": "r²SCAN+rVV10", "program": "dft", "energy_above_hull_meV_per_atom": 0, "magnetic_order": "none"}, "notes_on_the_results": {"notes": ["The parameters are for atoms at rest. Velocities are for the γ ray of 77.3 keV. The splitting has the sign of eQVzz, for the ground level's tabulated quadrupole moment Q of +547 mb (Stone, IAEA, INDC(NDS)-0833, 2021).", "At Au the isomer shift comes out as +2.83 mm/s.", "By Löwdin's projections in the DFT code, Au's d orbitals hold 9.65 electrons, and dxy + dx²−y² − (dxz + dyz)/2 − dz² is −0.09, with z along the axis of Vzz. These counts move charge from anions to cations, so they compare only between sites with like neighbours, and to about 0.03 electron. A positive imbalance makes Vzz more positive, but uneven p orbitals, which aren't counted, often outweigh it.", "The isomer shift is against a source in Pt, from the density at the nucleus by a straight line that is fitted to the measured shifts of 12 sites. It misses those by nearly a fifth of their range, so the shift isn't given as a value."]}, "run_times": {"this_property": ["r²SCAN+rVV10 single point with electric field gradients (6 atoms, 3,240 k-points): 76 s on 4 vCPUs (Intel Xeon).", "r²SCAN+rVV10 single point with electric field gradients on a coarser k-mesh as a check (6 atoms, 1,372 k-points): 66 s on 4 vCPUs (Intel Xeon).", "r²SCAN+rVV10 single point (6 atoms, 726 k-points): 44 s on 4 vCPUs (Intel Xeon).", "Together these used 12 vCPU-minutes."]}}